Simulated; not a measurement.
{"formula": "Cu2Mn3V(PO4)6", "space_group": "P1", "property": "electric field gradients and quadrupole couplings", "method": {"name": "r²SCAN+U (U = 3 eV on Cu, 1.7 eV on Mn and 1 eV on V)", "program": "dft", "known_error": "In our tests on 74 crystals, none a known magnet or with a U, 83 quadrupole couplings lay typically 10% from the measured ones, but small ones can be far off, and in four salts with nearly degenerate d orbitals Fe's Mössbauer splittings were mostly 1.6 to 3 times too large."}, "notes": ["The gradients are for atoms at rest. Vzz is the tensor's principal value of largest size. A coupling is the size of eQVzz/h, for the isotope's tabulated quadrupole moment Q (Stone, IAEA, INDC(NDS)-0833, 2021). A site's number counts its element's sites in the structure's order.", "The gradients are those of the magnetic state, whose order, uneven filling of the orbitals or slight distortion can give a site a gradient or an asymmetry that the structure's symmetry forbids. Where it makes a site's atoms differ, the largest is given. An NQR line leaves out the hyperfine field of that order, which would split it.", "The remaining notes are on the crystal's structure and ground state.", "In our tests on ten oxides and oxychlorides of divalent Cu, the gap in r²SCAN with a U missed measured ones by 0.4 eV on average, and was from 1.0 too narrow to 0.4 too wide.", "r²SCAN+U can choose the wrong magnetic order, or give one to a crystal that really has none.", "Where Cu is beyond divalent, the gap and the moments can be false: r²SCAN with a U gave both to LaCuO₃, whose films are paramagnetic metals (Wang et al., arXiv:2504.07369, 2025).", "With a U, an order of the d orbitals can distort a crystal far more than it really does."], "caution": "Some of these results are doubtful; see the notes after them.", "structure": {"cell": {"a": 8.095, "b": 8.396, "c": 8.44, "alpha": 116.98, "beta": 92.18, "gamma": 118.42}, "sites": [["Cu", "1a", 0, 0, 0], ["Cu", "1a", 0.4867, 0.9854, 0.4901], ["Mn", "1a", 0.3519, 0.2815, 0.6385], ["Mn", "1a", 0.6264, 0.6962, 0.3357], ["Mn", "1a", 0.8464, 0.2731, 0.1302], ["V", "1a", 0.1295, 0.7011, 0.8423], ["P", "1a", 0.0263, 0.7672, 0.2323], ["P", "1a", 0.2428, 0.505, 0.4543], ["P", "1a", 0.4338, 0.1961, 0.9469], ["P", "1a", 0.5501, 0.785, 0.0279], ["P", "1a", 0.7304, 0.4621, 0.5104], ["P", "1a", 0.9484, 0.2055, 0.7443], ["O", "1a", 0.0166, 0.4371, 0.8195], ["O", "1a", 0.0483, 0.8107, 0.0685], ["O", "1a", 0.0877, 0.3412, 0.2545], ["O", "1a", 0.1029, 0.1629, 0.6789], ["O", "1a", 0.1758, 0.6199, 0.6063], ["O", "1a", 0.2253, 0.0036, 0.9137], ["O", "1a", 0.2259, 0.9156, 0.3872], ["O", "1a", 0.295, 0.3711, 0.49], ["O", "1a", 0.3813, 0.8071, 0.9734], ["O", "1a", 0.4154, 0.6863, 0.4434], ["O", "1a", 0.4364, 0.1737, 0.755], ["O", "1a", 0.4562, 0.3968, 0.0949], ["O", "1a", 0.5324, 0.5882, 0.8767], ["O", "1a", 0.5429, 0.8048, 0.2173], ["O", "1a", 0.5594, 0.2834, 0.5245], ["O", "1a", 0.5938, 0.1605, 0.9928], ["O", "1a", 0.6809, 0.5973, 0.4757], ["O", "1a", 0.7484, 0.0535, 0.5892], ["O", "1a", 0.7581, 0.9817, 0.0654], ["O", "1a", 0.7966, 0.3437, 0.3577], ["O", "1a", 0.8759, 0.8156, 0.3008], ["O", "1a", 0.8891, 0.6224, 0.7077], ["O", "1a", 0.9314, 0.1669, 0.9111], ["O", "1a", 0.9516, 0.5318, 0.1505]], "relaxed_in": "r²SCAN+U (U = 3 eV on Cu, 1.7 eV on Mn and 1 eV on V)", "starting_structure": "a calculated one from the Materials Project"}, "values": {"sites": {"Cu1": {"Vzz_1e21_V_per_m2": -20.3, "asymmetry": 0.48, "Vzz_axis": "at 84° to its shortest bond (to O)", "isotope": "63Cu", "quadrupole_coupling_size_MHz": 108, "highest_NQR_line_MHz": 56.0}, "Cu2": {"Vzz_1e21_V_per_m2": 21.9, "asymmetry": 0.71, "Vzz_axis": "towards a neighbouring O", "isotope": "63Cu", "quadrupole_coupling_size_MHz": 117, "highest_NQR_line_MHz": 63.0}, "Mn1": {"Vzz_1e21_V_per_m2": -3.83, "asymmetry": 0.62, "isotope": "55Mn", "quadrupole_coupling_size_MHz": 30.6, "highest_NQR_line_MHz": 8.61}, "Mn2": {"Vzz_1e21_V_per_m2": -4.93, "asymmetry": 0.49, "isotope": "55Mn", "quadrupole_coupling_size_MHz": 39.3, "highest_NQR_line_MHz": 11.3}, "Mn3": {"Vzz_1e21_V_per_m2": -2.92, "asymmetry": 0.52, "isotope": "55Mn", "quadrupole_coupling_size_MHz": 23.3, "highest_NQR_line_MHz": 6.67}, "V": {"Vzz_1e21_V_per_m2": 6.42, "asymmetry": 0.99, "isotope": "51V", "quadrupole_coupling_size_MHz": 8.07, "highest_NQR_line_MHz": 1.55}, "P1": {"Vzz_1e21_V_per_m2": -2.61, "asymmetry": 0.22}, "P2": {"Vzz_1e21_V_per_m2": 1.3, "asymmetry": 0.52}, "P3": {"Vzz_1e21_V_per_m2": -3.08, "asymmetry": 0.37}, "P4": {"Vzz_1e21_V_per_m2": -3.47, "asymmetry": 0.29}, "P5": {"Vzz_1e21_V_per_m2": -1.54, "asymmetry": 0.5}, "P6": {"Vzz_1e21_V_per_m2": -2.36, "asymmetry": 0.39}, "O1": {"Vzz_1e21_V_per_m2": 10.5, "asymmetry": 0.18, "isotope": "17O", "quadrupole_coupling_size_MHz": 6.49, "highest_NQR_line_MHz": 1.94}, "O2": {"Vzz_1e21_V_per_m2": 9.6, "asymmetry": 0.93, "isotope": "17O", "quadrupole_coupling_size_MHz": 5.94, "highest_NQR_line_MHz": 1.59}, "O3": {"Vzz_1e21_V_per_m2": 10.9, "asymmetry": 0.85, "isotope": "17O", "quadrupole_coupling_size_MHz": 6.73, "highest_NQR_line_MHz": 1.82}, "O4": {"Vzz_1e21_V_per_m2": 10.7, "asymmetry": 0.25, "isotope": "17O", "quadrupole_coupling_size_MHz": 6.6, "highest_NQR_line_MHz": 1.96}, "O5": {"Vzz_1e21_V_per_m2": 10.4, "asymmetry": 0.05, "isotope": "17O", "quadrupole_coupling_size_MHz": 6.43, "highest_NQR_line_MHz": 1.93}, "O6": {"Vzz_1e21_V_per_m2": -9.77, "asymmetry": 0.97, "isotope": "17O", "quadrupole_coupling_size_MHz": 6.05, "highest_NQR_line_MHz": 1.61}, "O7": {"Vzz_1e21_V_per_m2": 10.8, "asymmetry": 0.44, "isotope": "17O", "quadrupole_coupling_size_MHz": 6.67, "highest_NQR_line_MHz": 1.93}, "O8": {"Vzz_1e21_V_per_m2": 11.2, "asymmetry": 0.16, "isotope": "17O", "quadrupole_coupling_size_MHz": 6.95, "highest_NQR_line_MHz": 2.07}, "O9": {"Vzz_1e21_V_per_m2": 9.72, "asymmetry": 0.1, "isotope": "17O", "quadrupole_coupling_size_MHz": 6.02, "highest_NQR_line_MHz": 1.8}, "O10": {"Vzz_1e21_V_per_m2": -9.49, "asymmetry": 0.99, "isotope": "17O", "quadrupole_coupling_size_MHz": 5.88, "highest_NQR_line_MHz": 1.56}, "O11": {"Vzz_1e21_V_per_m2": 9.54, "asymmetry": 0.89, "isotope": "17O", "quadrupole_coupling_size_MHz": 5.9, "highest_NQR_line_MHz": 1.59}, "O12": {"Vzz_1e21_V_per_m2": 9.15, "asymmetry": 0.19, "isotope": "17O", "quadrupole_coupling_size_MHz": 5.66, "highest_NQR_line_MHz": 1.69}, "O13": {"Vzz_1e21_V_per_m2": 9.24, "asymmetry": 0.26, "isotope": "17O", "quadrupole_coupling_size_MHz": 5.72, "highest_NQR_line_MHz": 1.69}, "O14": {"Vzz_1e21_V_per_m2": 9.58, "asymmetry": 0.82, "isotope": "17O", "quadrupole_coupling_size_MHz": 5.93, "highest_NQR_line_MHz": 1.62}, "O15": {"Vzz_1e21_V_per_m2": 9.35, "asymmetry": 0.98, "isotope": "17O", "quadrupole_coupling_size_MHz": 5.79, "highest_NQR_line_MHz": 1.54}, "O16": {"Vzz_1e21_V_per_m2": 12.1, "asymmetry": 0.2, "isotope": "17O", "quadrupole_coupling_size_MHz": 7.49, "highest_NQR_line_MHz": 2.23}, "O17": {"Vzz_1e21_V_per_m2": 11.2, "asymmetry": 0.13, "isotope": "17O", "quadrupole_coupling_size_MHz": 6.92, "highest_NQR_line_MHz": 2.07}, "O18": {"Vzz_1e21_V_per_m2": 10.7, "asymmetry": 0.48, "isotope": "17O", "quadrupole_coupling_size_MHz": 6.65, "highest_NQR_line_MHz": 1.92}, "O19": {"Vzz_1e21_V_per_m2": -12.0, "asymmetry": 0.61, "isotope": "17O", "quadrupole_coupling_size_MHz": 7.45, "highest_NQR_line_MHz": 2.1}, "O20": {"Vzz_1e21_V_per_m2": 12.3, "asymmetry": 0.25, "isotope": "17O", "quadrupole_coupling_size_MHz": 7.64, "highest_NQR_line_MHz": 2.27}, "O21": {"Vzz_1e21_V_per_m2": 10.6, "asymmetry": 0.32, "isotope": "17O", "quadrupole_coupling_size_MHz": 6.54, "highest_NQR_line_MHz": 1.92}, "O22": {"Vzz_1e21_V_per_m2": 9.4, "asymmetry": 0.35, "isotope": "17O", "quadrupole_coupling_size_MHz": 5.82, "highest_NQR_line_MHz": 1.71}, "O23": {"Vzz_1e21_V_per_m2": -11.7, "asymmetry": 0.66, "isotope": "17O", "quadrupole_coupling_size_MHz": 7.25, "highest_NQR_line_MHz": 2.03}, "O24": {"Vzz_1e21_V_per_m2": 13.1, "asymmetry": 0.18, "isotope": "17O", "quadrupole_coupling_size_MHz": 8.09, "highest_NQR_line_MHz": 2.41}}}, "ground_state": {"method": "r²SCAN+U", "program": "dft", "energy_above_hull_meV_per_atom": 61, "magnetic_order": "antiferromagnetic", "kind_of_order_is_decided_in_this_method": false}, "notes_on_the_results": {"notes": ["By Löwdin's projections, Cu1's d orbitals hold 9.22 electrons, and dxy + dx²−y² − (dxz + dyz)/2 − dz² is −0.69, with z along the axis of Vzz; Cu2's d orbitals hold 9.19 electrons, and dxy + dx²−y² − (dxz + dyz)/2 − dz² is +0.70, with z along the axis of Vzz. These counts move charge from anions to cations, so they compare only between sites with like neighbours, and to about 0.03 electron. A positive imbalance makes Vzz more positive, but uneven p orbitals, which aren't counted, often outweigh it.", "Where the asymmetry is near 1, Vzz's sign and axis say little.", "The remaining notes are on the crystal's structure and ground state.", "The crystal's relaxation began in space group R3 with 36 atoms in the primitive cell, and didn't keep that symmetry.", "The magnetic order is undecided, since the lowest states are too close to rank with confidence.", "The electrons with a U may settle in several states, and this is the lowest that a search found in this cell."]}, "run_times": {"this_property": ["r²SCAN+U single point with electric field gradients (72 atoms, 72 k-points, spin-polarised): 26 min on 16 vCPUs (AMD EPYC).", "r²SCAN+U single point (72 atoms, 72 k-points, spin-polarised): 10 min on 32 vCPUs (AMD EPYC).", "Together these used 12 vCPU-hours."]}}